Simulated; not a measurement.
{"formula": "V2Pt9Au", "space_group": "P4/mmm", "property": "magnetic ground state among collinear orders", "method": {"name": "r²SCAN", "program": "dft", "known_error": "On metals of V to Ni other than oxides and halides in our tests, it told rightly whether a magnet has a net moment or is an antiferromagnet in 82 of 96, made strong magnets' net moments 14% too large on average, and gave moments to 13 of 22 that have no magnetic order. Its competing phases and elements may have used any of our builds. Put on one zero, their energies agreed within 0.13 meV per atom in nine of ten, but about one magnetic run in fifty ended in another state."}, "notes": ["The moments are spins alone, and a site's is that within a sphere whose radius is about 0.4 of its atom's shortest bond.", "The values with spin–orbit coupling rest on a further run, with no atom moved and the spins started along c. All the others leave it out.", "Plain r²SCAN's moments in the antiferromagnetic metals that we tested were about right where the measured ones are large, but 1 to 2 μB too high where those are about 2 μB or less. Plain r²SCAN also gives moments, small or large, to many metals that have no magnetic order."], "caution": "Some of these results are doubtful; see the notes after them.", "values": {"magnetic_order": "antiferromagnetic", "kind_of_order_is_decided_in_this_method": true, "net_moment_μB_per_formula_unit": 0.0, "site_moments_μB": {"V": [1.39, -1.39]}, "with_spin_orbit": {"sizes_of_spin_moments_μB": {"V": 1.36}}, "without_it_on_the_same_k_points": {"sizes_of_spin_moments_μB": {"V": 1.36}}, "list_of_orders": [{"order": "the ground state's order (spins opposed in none of the V–V pairs at 3.91 Å, all at 4.05 Å and all at 7.81 Å)", "energy_meV_per_magnetic_atom": -5.1}, {"order": "spins opposed in none of the V–V pairs at 3.91 Å, none at 4.05 Å and all at 7.81 Å", "energy_meV_per_magnetic_atom": -3.7}, {"order": "parallel spins", "energy_meV_per_magnetic_atom": 0}, {"order": "spins opposed in all of the V–V pairs at 3.91 Å, all at 4.05 Å and all at 7.81 Å", "energy_meV_per_magnetic_atom": 1.5}]}, "structure": {"cell": {"a": 3.904, "c": 11.903}, "sites": [["V", "2g", 0, 0, 0.3293], ["Pt", "1c", 0.5, 0.5, 0], ["Pt", "2e", 0, 0.5, 0.5], ["Pt", "2h", 0.5, 0.5, 0.339], ["Pt", "4i", 0, 0.5, 0.1779], ["Au", "1a", 0, 0, 0]], "relaxed_in": "r²SCAN", "starting_structure": "a calculated one from the Alexandria database"}, "ground_state": {"method": "r²SCAN", "program": "dft", "energy_above_hull_meV_per_atom": 9}, "notes_on_the_results": {"notes": ["By their coarse meshes of k-points, the list's energies can be several meV off.", "Spins are parallel out to 3.90 Å, and opposed in all of the V–V pairs at 4.06 Å and in none at 5.52 Å. The spins form alternating (001) layers, 4.1 to 7.8 Å apart.", "This is the lowest state found from 14 collinear starts. The list's distances and energies, per V, are from rougher runs with fewer k-points, on the structure relaxed from parallel spins. With the two compared states relaxed and with the full k-points, this state lies 7.6 meV per V below parallel spins. The list leaves out further states, from +3.2 up."]}}